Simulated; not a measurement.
{"material": "amorphous Zr₆₅Si₁₉La₁₁Hf₅ oxide", "family": "amorphous high-κ oxides", "design": {"base": "Zr", "second": "La", "second_percent": 11, "third": "Hf", "third_percent": 5, "fourth": "Si", "fourth_percent": 19, "nitrogen": 0}, "nominal_atomic_percent": {"Hf": 1.7, "La": 3.74, "O": 66.04, "Si": 6.45, "Zr": 22.07}, "method": "One cell of this glass, which learned potentials quenched from the melt and DFT then relaxed. One cell's values scatter about the glass's. Springs kept the hot anions from pairing. So fast a quench leaves more disorder than a real glass has, and the composition may really crystallise or unmix. VASP then calculated the cells in r²SCAN+rVV10 at one k-point, without spin. A cell counts as relaxed if no force is over 0.15 eV/Å. A learned potential proposes how the ions follow a strain or a field, and directions in which it slides are pinned. That can leave one cell's modulus a fifth too high. The moduli are Voigt's averages, an upper bound. Neighbours are counted within 1.32 times the cation's usual distance to its three nearest anions, and their means are over the cations. The mean bond length averages each kind of bond's median. The formation energy is from the elements' crystals and molecules, whose runs had their own cutoff and k-meshes, with no correction. The electrons' responses are plain r²SCAN's. The spectrum is of independent electrons on a finer mesh, with the empty bands raised by HSE06's shift. Tauc's line is fitted where α is 30,000 to 200,000 per cm, and no gap is given where it ends well below the cells' lowest transitions. The index is at 633 nm, from ε∞ in a finite field, with that spectrum's dispersion.", "check_against_measurements": {"summary": "Against measurements on dense films and bulk glasses of oxides and oxynitrides, this method's mean error, and its root-mean-square error in a change, were: density 1% low and 5% (45 cases); Young's modulus 18% low and 21% (29 cases); index 1% high and 3% (34 cases); dielectric constant κ 3% low and 37% (76 cases); Tauc gap 13% low and 23% (31 cases, and 1 with no value). Over amorphous materials of all sorts, they were 1% high and 2% for 50 bond lengths, and 1% high and 13% for 53 coordination numbers. No formation energy or thermal conductivity was compared.", "properties": {"density": {"bar": "met", "least_change_taken_as_resolved": "12%"}, "Young's modulus": {"bar": "missed, with an error in a change of 21% (23% among films), against a bar of 11% and 64% for predicting no change", "least_change_taken_as_resolved": "26%"}, "refractive index": {"bar": "missed, with an error in a change of 4.1% among films, against a bar of 3.5% and 19% for predicting no change", "least_change_taken_as_resolved": "7%"}, "dielectric constant κ": {"bar": "missed, with an error in a change of 37% (45% among films), against a bar of 15% and 90% for predicting no change", "least_change_taken_as_resolved": "57%"}, "Tauc gap": {"bar": "missed, with an error in a change of 23%, against a bar of 9% and 39% for predicting no change", "least_change_taken_as_resolved": "26%"}, "mean bond length": {"bar": "missed, with an error in a change of 2.7% among films, against a bar of 2% and 22% for predicting no change", "least_change_taken_as_resolved": "4%"}, "mean coordination number": {"bar": "missed, with an error in a change of 13% (15% among films), against a bar of 10% and 69% for predicting no change", "least_change_taken_as_resolved": "17%"}}}, "known_limit": "In the comparison with measurements, five of nine films with much La or Zr had a calculated κ of 1.6 to 1.8 times the measured one, though two of LaLuO₃ had a third too little. So a rise in κ that comes from adding either may not be real.", "atoms_in_the_cell": {"Hf": 2, "La": 4, "O": 66, "Si": 6, "Zr": 22}, "density_g_per_cm3": 5.304, "youngs_modulus_gpa": 140.191, "mean_coordination": 6.059, "mean_bond_length_angstrom": 2.125, "formation_energy_ev_per_atom": -3.567, "static_dielectric_constant": 17.602, "refractive_index": 2.057, "tauc_gap_ev": 5.39, "bulk_modulus_gpa": 122.237, "shear_modulus_gpa": 53.555, "electronic_dielectric_constant": 4.105, "hse06_gap_between_levels_at_gamma_ev": 5.178, "failures": [], "structure_from_the_learned_potential": {"cubic_cell_side_angstrom": 10.913, "positions_angstrom": {"Hf": [[7.28, 7.983, 10.106], [1.235, 8.514, 6.853]], "La": [[9.745, 1.963, 1.926], [10.507, 0.425, 5.462], [10.304, 9.74, 10.703], [3.87, 5.611, 2.918]], "O": [[4.578, 9.964, 4.696], [1.053, 0.7, 10.479], [1.763, 9.854, 1.131], [3.592, 10.121, 10.507], [6.268, 9.617, 7.175], [9.72, 5.218, 1.021], [10.515, 8.399, 2.116], [8.35, 3.719, 8.46], [10.292, 9.131, 6.873], [3.485, 4.199, 0.39], [1.212, 3.073, 1.422], [3.364, 8.869, 7.269], [5.087, 1.167, 6.308], [4.612, 6.799, 1.001], [5.708, 3.555, 6.809], [2.22, 4.676, 4.286], [1.428, 7.112, 5.389], [3.287, 1.682, 10.344], [9.076, 1.31, 8.722], [8.557, 3.664, 3.183], [1.826, 9.741, 5.171], [5.32, 5.442, 8.693], [2.996, 1.722, 4.986], [6.348, 9.806, 10.492], [8.565, 0.501, 0.281], [8.081, 5.1, 5.8], [8.058, 8.657, 1.06], [9.31, 2.54, 6.271], [0.04, 2.664, 4.068], [8.061, 7.968, 5.224], [0.847, 6.739, 8.161], [1.769, 5.585, 1.44], [1.063, 9.061, 8.973], [2.766, 7.272, 10.005], [2.486, 7.877, 2.58], [2.828, 3.094, 8.013], [5.837, 4.261, 1.44], [3.038, 5.675, 7.249], [3.088, 1.049, 1.741], [3.599, 0.544, 8.121], [4.857, 9.443, 1.98], [1.329, 0.385, 7.106], [0.161, 2.873, 8.143], [6.163, 1.29, 0.899], [5.202, 7.465, 3.856], [7.132, 6.056, 10.86], [10.373, 9.313, 4.315], [8.758, 10.758, 2.711], [1.26, 4.487, 9.945], [6.112, 0.952, 8.84], [6.413, 1.632, 4.167], [0.329, 4.793, 6.138], [5.653, 4.715, 4.271], [0.201, 7.38, 10.749], [10.736, 5.68, 3.807], [6.744, 9.619, 3.556], [5.844, 6.55, 6.422], [8.335, 10.658, 5.968], [5.659, 3.193, 9.962], [7.989, 6.567, 2.929], [8.666, 9.106, 9.183], [7.789, 6.972, 8.2], [5.343, 7.987, 9.257], [3.962, 3.065, 2.956], [8.297, 3.146, 0.506], [0.895, 0.501, 3.172]], "Si": [[9.454, 2.634, 7.896], [1.845, 4.26, 0.497], [1.069, 5.626, 4.905], [1.24, 7.543, 9.534], [2.531, 0.315, 0.34], [5.184, 9.028, 3.505]], "Zr": [[3.239, 0.004, 6.119], [6.859, 6.336, 4.638], [7.034, 10.443, 1.433], [4.806, 2.418, 8.223], [8.332, 8.822, 7.129], [7.071, 5.152, 7.616], [1.182, 9.384, 3.179], [4.554, 2.446, 0.992], [1.998, 2.257, 3.275], [5.08, 10.074, 8.899], [7.839, 4.864, 1.598], [0.019, 6.45, 1.737], [8.783, 8.721, 3.326], [5.218, 5.326, 10.682], [1.46, 4.711, 7.929], [6.489, 10.902, 5.393], [9.606, 4.012, 4.836], [5.051, 2.822, 4.84], [1.733, 1.509, 8.71], [7.554, 1.876, 10.073], [4.384, 7.043, 7.64], [3.386, 8.394, 0.795]]}}, "structure_relaxed_by_dft": {"cubic_cell_side_angstrom": 10.906, "positions_angstrom": {"Hf": [[7.277, 7.975, 10.102], [1.235, 8.513, 6.841]], "La": [[9.748, 1.957, 1.924], [10.509, 0.42, 5.439], [10.29, 9.73, 10.712], [3.875, 5.608, 2.908]], "O": [[4.573, 9.961, 4.681], [1.042, 0.694, 10.489], [1.774, 9.841, 1.133], [3.587, 10.12, 10.5], [6.265, 9.613, 7.184], [9.69, 5.191, 0.963], [10.53, 8.399, 2.111], [8.331, 3.693, 8.474], [10.29, 9.14, 6.868], [3.473, 4.21, 0.41], [1.21, 3.082, 1.431], [3.354, 8.874, 7.257], [5.091, 1.179, 6.309], [4.61, 6.796, 0.987], [5.72, 3.561, 6.801], [2.216, 4.654, 4.273], [1.413, 7.113, 5.359], [3.27, 1.691, 10.35], [9.063, 1.282, 8.719], [8.558, 3.659, 3.179], [1.825, 9.739, 5.173], [5.302, 5.432, 8.671], [2.996, 1.728, 4.987], [6.362, 9.801, 10.48], [8.565, 0.496, 0.284], [8.098, 5.11, 5.812], [8.075, 8.648, 1.053], [9.304, 2.534, 6.274], [0.035, 2.652, 4.067], [8.062, 7.974, 5.221], [0.822, 6.726, 8.142], [1.738, 5.611, 1.453], [1.061, 9.046, 8.961], [2.755, 7.249, 9.976], [2.554, 7.901, 2.604], [2.822, 3.101, 8.025], [5.818, 4.255, 1.437], [3.019, 5.694, 7.228], [3.09, 1.05, 1.757], [3.598, 0.557, 8.121], [4.877, 9.437, 1.952], [1.333, 0.399, 7.093], [0.151, 2.874, 8.166], [6.156, 1.282, 0.903], [5.226, 7.459, 3.835], [7.116, 6.05, 10.855], [10.385, 9.272, 4.328], [8.783, 10.751, 2.719], [1.249, 4.505, 9.946], [6.098, 0.96, 8.849], [6.415, 1.622, 4.155], [0.337, 4.778, 6.126], [5.691, 4.71, 4.251], [0.184, 7.363, 10.738], [10.723, 5.651, 3.796], [6.748, 9.62, 3.545], [5.843, 6.55, 6.414], [8.328, 10.659, 5.967], [5.644, 3.199, 9.961], [8.031, 6.556, 2.925], [8.683, 9.078, 9.183], [7.76, 6.973, 8.208], [5.323, 7.984, 9.269], [3.97, 3.065, 2.964], [8.27, 3.135, 0.519], [0.889, 0.496, 3.169]], "Si": [[9.445, 2.616, 7.902], [1.832, 4.28, 0.508], [1.068, 5.616, 4.891], [1.221, 7.522, 9.52], [2.529, 0.317, 0.354], [5.185, 9.026, 3.487]], "Zr": [[3.23, 0.014, 6.113], [6.868, 6.344, 4.644], [7.036, 10.433, 1.428], [4.797, 2.43, 8.214], [8.331, 8.831, 7.13], [7.072, 5.147, 7.616], [1.201, 9.366, 3.183], [4.558, 2.454, 1.001], [1.992, 2.262, 3.283], [5.078, 10.078, 8.897], [7.82, 4.847, 1.6], [10.865, 6.431, 1.733], [8.79, 8.72, 3.327], [5.207, 5.32, 10.661], [1.449, 4.707, 7.926], [6.481, 10.898, 5.384], [9.597, 4.006, 4.839], [5.059, 2.831, 4.834], [1.728, 1.506, 8.72], [7.542, 1.876, 10.065], [4.376, 7.049, 7.635], [3.397, 8.389, 0.776]]}}, "run_times": ["melt and quench on the learned potential PET-MAD-S 1.6 (with VASP's single points, to correct its pressure), 6 runs (98 to 100 atoms): 6,020 to 6,456 s each on 4 vCPUs (AMD EPYC).", "r²SCAN+rVV10 relaxation in VASP, 6 runs (98 to 100 atoms): 497 to 1,499 s each on 16 vCPUs (AMD EPYC, Intel Xeon).", "r²SCAN response to a field in VASP, 4 runs (100 atoms): 2,902 to 3,713 s each on 16 vCPUs (AMD EPYC).", "r²SCAN+rVV10 force constants in VASP, 4 runs (100 atoms): 697 to 1,262 s each on 16 vCPUs (AMD EPYC, Intel Xeon).", "r²SCAN+rVV10 elastic constants in VASP, 6 runs (98 to 100 atoms): 1,297 to 2,314 s each on 16 vCPUs (AMD EPYC).", "HSE06 levels in VASP, 4 runs (100 atoms): 251 to 377 s each on 16 vCPUs (AMD EPYC, Intel Xeon).", "r²SCAN optical spectrum in VASP, 4 runs (100 atoms): 913 to 1,316 s each on 16 vCPUs (AMD EPYC)."]}